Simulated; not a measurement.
{"step": "SiH3CH3* → CH3* + SiH3*", "covered_by": "CO*, 6 in the cell, or 5.7 a nm²", "face": "δ-Ni₂Si(100)", "about": "Part of a network of reactions for the thermal atomic layer deposition of Ni2Si on itself. The slab was cut from the crystal at rev-vdW-DF2's lattice (a = 5.016, b = 3.715, c = 7.040 Å), and is 6.9 Å thick, with its lowest 44% of atoms held and Ni outermost. In rev-vdW-DF2 it had the lowest surface energy, by only 1 to 3%, of 57 endings of 9 low-index faces that aren't polar, each in its smallest cell, at chemical potentials midway between those of the film's equilibria with its two neighbouring solids. In rev-vdW-DF2's tests of this slab with Cl, CO and an adatom, a finer k-mesh than the energies' moved an energy of adsorption by up to 0.007 eV (0.5%), a wider cell (where the site was the same) by 0.009 eV (0.7%), and more held layers by 0.07 eV (5.0%), where the percentages are of those energies' mean size. The film is taken to be this form of the crystal, though it may grow in another, or be amorphous.", "method": "Plane-wave PAW DFT in our DFT code. rev-vdW-DF2 made the structures and vibrations, from starts that learned potentials proposed, and r²SCAN+rVV10, optB88-vdW and RPBE are single points on those structures. optB88-vdW is close kin to rev-vdW-DF2, so their agreement shows little. RPBE has no dispersion, so it binds large fragments too weakly, to the slab and to each other. A star marks what is adsorbed. Energies are electronic, with no zero-point energy unless they say so. PET-MAD ran with D3 dispersion. The slab is Ni48Si24, with its lowest 32 atoms held, in a cell of 1.05 nm² by 25 Å, with a dipole correction. Its k-mesh is 2×2 shifted for structures and 3×3 for energies, which are extrapolated from a Gaussian smearing of 0.2 eV. Each energy had a search for lower electronic states. rev-vdW-DF2's also tested for a magnet, and the other methods have spin only where it found one. In a bond or a structure the slab's atoms are marked (s) and the layer's (l), and z is from the slab's highest atom under the layer alone. Atoms count as bonded within 1.22 times the sum of their covalent radii plus 0.1 Å, and hollows of different stacking aren't told apart. Wavenumbers are with the slab held still, so by the reduced mass the stretch of a bond to one of its atoms is too low, by up to about half where that atom is much the lighter. The layer is held still too, so the stretch of a heavy atom's bond to one of its light atoms can be several times too low. The layer's copies are spectators, and whatever the equation names is added to them. Every structure has that same count, which stay whole on the slab but are arranged anew, and its energy is taken against the layer alone, as its own search arranged it, which needn't be the lowest way. What is added can squeeze the spectators into the rest of a small cell, which can cost more than on a wide face at this coverage. Only a metal atom that is added, bare or in a complex, may bond to spectators, and not if one of its ligands is their like. Any other bond to one counts as another species, and so as another step. Whether such a layer would form, or last at a process's temperature, isn't tested here. Each reactant and product is at its lowest found, in a cell of its own with the whole layer. But SiH3CH3* was sought by landing the free molecule, so a lower form may lie behind a barrier. A path may pass through such a form, and the values still count from the given one.", "the_layer_alone_in_rev-vdW-DF2": {"copies_by_their_bonds": {"C to 1 Ni": 6}}, "search": "The learned potential PET-MAD began 36 scans and 80 guesses with the bonds half made, tried tops in 64 further arrangements of the spectators, and refined the lowest. DFT tried 4 of its lowest paths, and a lower one may exist. Moves between sites, of the spectators too, are taken to be faster than the step.", "known_errors": ["Against 15 barriers of small molecules on Ru, Rh, Ir and NiAl, derived from measurements (three are those of functionals that match molecular beams, one of them RPBE), the mean absolute error was 0.41 eV (46% of the mean size) in rev-vdW-DF2, 0.50 (55%) in r²SCAN+rVV10, 0.35 (39%) in optB88-vdW and 0.16 (18%) in RPBE. On average rev-vdW-DF2 put the 7 from the gas 0.56 eV (77%) too low, the 5 splittings on the surface 0.29 eV (31%) too low and the 3 recombinations 0.28 eV (22%) too high. In rev-vdW-DF2, 29 differences between them of over 0.2 eV (0.87 on average) were 58% off, and 86% had the right sign. So rev-vdW-DF2 missed our pass mark (0.2 eV and 25%, with differences under 50% off and 85% right in sign). RPBE met it. Trends between faces are barely tested. No measured case had a halogen, a precursor or a large ligand, or was on Mo or a silicide.", "That check is of clean faces. Among spectators only two values were checked, water's binding among O on Ru and CO's barrier to burning among O on Rh (with 0.44 of a layer, against the measured 0.5), and the mean absolute error was 0.18 eV (20% of the mean size) in rev-vdW-DF2, 0.33 (37%) in r²SCAN+rVV10, 0.18 (21%) in optB88-vdW and 0.27 (30%) in RPBE. These are too few for a pass.", "A lower arrangement may exist. A fragment that is no step's reactant has seldom had such a start.", "Of 161 random states and tops on covered faces, a search twice as long from another seed found one lower by over 0.1 eV for 29 (18%), by 1.12 eV at most, and only a higher one for 25. It found one for 1 of the 2 that had none.", "In 14 random cases with no spin in the narrower cells, VASP's r²SCAN+rVV10 gave the saddles' heights over their two ends within 0.008 eV of this program's on average (1.0% of their mean size), and 0.04 eV at worst."], "outcome": "On the lowest proposed path DFT couldn't converge this step's saddle, so the barrier is only an estimate, which may be too high or too low. The top is no stationary point: DFT relaxed it with its reacting coordinates held where PET-MAD's path was highest, and with springs on any other bond within the adsorbate that was about to part. ", "top_above_the_reactants_eV": {"clean": {"rev-vdW-DF2": 0.93, "r²SCAN+rVV10": 0.93, "optB88-vdW": 0.99, "RPBE": 1.12}}, "top_above_the_free_molecule_eV": {"clean": {"rev-vdW-DF2": -0.87, "r²SCAN+rVV10": -1.17, "optB88-vdW": -0.67, "RPBE": 0.07}}, "top_above_the_products_eV": {"clean": {"rev-vdW-DF2": 0.97, "r²SCAN+rVV10": 1.09, "optB88-vdW": 0.9, "RPBE": 0.96}}, "reaction_energy_eV": {"covered": {"rev-vdW-DF2": 0.37, "r²SCAN+rVV10": 0.3, "optB88-vdW": 0.4, "RPBE": 0.63, "range": "0.33 eV, 78% of their mean size (0.10 eV without RPBE)", "signs": "agree"}, "clean": {"rev-vdW-DF2": -0.04, "r²SCAN+rVV10": -0.16, "optB88-vdW": 0.1, "RPBE": 0.16}}, "entrance": "PET-MAD pressed the molecule through the layer onto the slab and lifted it off in several ways, and DFT relaxed only the highest point of the lowest one or two, with the height of its centre held and springs that keep its bonds from stretching far, which can raise it. A point whose layer then moved by over 0.8 Å is passed over, so the easiest way in may be lower. It lay 5.0 Å from the slab, and at -0.16 eV against the free molecule in rev-vdW-DF2. So no clear barrier over the gas was seen, but the potential may hide one further in. The layer moved by up to 0.3 Å in that relaxation, so a point further in may lie higher.", "in_rev-vdW-DF2": {"apart": {"SiH3CH3*": "Si to 2 Ni; H to 1 Ni (×2)", "CH3*": "C to 1 Ni and 1 Si", "SiH3*": "Si to 2 Ni; H to 1 Ni"}, "at_the_top": {"bonds_to_the_slab_Å": {"C1–Ni(s)": [2.06], "Si5–Ni(s)": [2.21, 2.22, 2.37], "Si5–Si(s)": [2.8], "H6–Ni(s)": [1.64], "H8–Ni(s)": [1.53], "H8–Si(s)": [1.85]}, "own_bonds_Å": {"C1–H2": 1.1, "C1–H3": 1.1, "C1–H4": 1.1, "Si5–H6": 1.67, "Si5–H7": 1.49, "Si5–H8": 1.79}, "bader_charge_e": 0.03, "bader_charges_e": {"C1": -0.22, "H2": 0.03, "H3": 0.02, "H4": 0.02, "Si5": 1.65, "H6": -0.48, "H7": -0.61, "H8": -0.37}, "work_function_eV": {"the_layer_alone": 5.7, "with_it": 5.39}, "wavenumbers_cm-1": "95i 121 189 251 280 297 375 485 558 627 709 727 782 895 1109 1135 1397 1419 1498 1588 2173 2957 3048 3066", "to_the_nearest_spectators_Å": ["H8–C(l) 2.86", "H2–C(l) 2.94", "H6–C(l) 2.94"]}}, "notes": ["On the clean face, the C–Si distance is already 2.64 Å in the minimum before the saddle, which is past what counts as a bond. "], "doubts": ["Some of these results are doubtful; see the notes after them."], "notes_on_the_results": {"doubts": ["On PET-MAD 7 of 40 starts of SiH3CH3* on the clean face broke up, so it may split as it lands. Its state is only the lowest that stayed whole."]}, "run_times": ["a search for a fragment's layers with the learned potential PET-MAD (112 atoms): 4,357 s on 16 vCPUs (AMD EPYC).", "anneals by molecular dynamics, and relaxations with a learned potential, and not DFT (84 atoms): 110 s on one shared H100.", "relaxations with a learned potential, and not DFT (84 atoms): 2 s on one shared H100.", "rev-vdW-DF2 relaxation of a slab in our DFT code, 5 runs (84 atoms): 111 to 246 s each on 16 vCPUs (AMD EPYC, Intel Xeon).", "rev-vdW-DF2 single point on a slab in our DFT code, with a search for lower electronic states, 4 runs (84 to 92 atoms): 28 to 440 s each on 16 vCPUs (AMD EPYC, Intel Xeon).", "a search for a fragment's poses with the learned potential PET-MAD (80 atoms): 400 s on 16 vCPUs (AMD EPYC).", "a search for a step's saddles with the learned potential PET-MAD, 2 runs (80 to 92 atoms): 3,105 to 4,311 s each on 16 vCPUs (AMD EPYC).", "a search for a fragment's poses among spectators with the learned potential PET-MAD (92 atoms): 964 s on 16 vCPUs (Intel Xeon).", "rev-vdW-DF2 search for a saddle and its ends in our DFT code, with the learned potential PET-MAD choosing the steps (92 atoms): 6,846 s on 16 vCPUs (Intel Xeon).", "r²SCAN+rVV10 single point on a slab in our DFT code, with a search for lower electronic states, 2 runs (84 to 92 atoms): 241 to 256 s each on 16 vCPUs (Intel Xeon).", "optB88-vdW single point on a slab in our DFT code, with a search for lower electronic states, 2 runs (84 to 92 atoms): 115 to 167 s each on 16 vCPUs (Intel Xeon).", "RPBE single point on a slab in our DFT code, with a search for lower electronic states, 2 runs (84 to 92 atoms): 32 to 66 s each on 16 vCPUs (AMD EPYC, Intel Xeon).", "rev-vdW-DF2 force constants of an adsorbate by finite differences in our DFT code, 2 runs (92 atoms): 650 to 745 s each on 16 vCPUs (Intel Xeon)."]}